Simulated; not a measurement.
{"formula": "Ba2AgAl3Sn4", "space_group": "P-4m2", "property": "Mössbauer parameters", "of": {"nucleus": "119Sn"}, "method": {"name": "r²SCAN", "program": "dft", "known_error": "In our tests its isomer shifts missed 27 measured ones by 0.12 mm/s on average, and its splittings were typically a quarter off, and too large for tin(II)."}, "notes": ["The parameters are for atoms at rest. Velocities are for the γ ray of 23.87 keV. The splitting has the sign of eQVzz, for the excited level's tabulated quadrupole moment Q of −132 mb (Stone, IAEA, INDC(NDS)-0833, 2021). A site's number counts its element's sites in the structure's order.", "The isomer shift is against CaSnO₃ or SnO₂, from the density at the nucleus by a straight line that is fitted to the measured shifts of 27 sites. How well it ranks similar crystals hasn't been tested.", "Spin–orbit coupling is left out, which can move the gradients at and beside Sn. In our tests it moved some heavy elements' by next to nothing, and Bi's in Bi₂Se₃ by over half."], "structure": {"cell": {"a": 4.979, "c": 10.976}, "sites": [["Ba", "2g", 0, 0.5, 0.2439], ["Ag", "1a", 0, 0, 0], ["Al", "1b", 0.5, 0.5, 0], ["Al", "2g", 0, 0.5, 0.6231], ["Sn", "1c", 0.5, 0.5, 0.5], ["Sn", "1d", 0, 0, 0.5], ["Sn", "2g", 0, 0.5, 0.8707]], "relaxed_in": "r²SCAN", "starting_structure": "a calculated one from the Alexandria database"}, "values": {"sites": {"Sn1": {"isomer_shift_mm_per_s": 2.27, "quadrupole_splitting_mm_per_s": 1.21, "Vzz_1e21_V_per_m2": -14.6, "asymmetry": 0, "Vzz_axis": "along c"}, "Sn2": {"isomer_shift_mm_per_s": 2.27, "quadrupole_splitting_mm_per_s": 1.3, "Vzz_1e21_V_per_m2": -15.7, "asymmetry": 0, "Vzz_axis": "along c"}, "Sn3": {"isomer_shift_mm_per_s": 1.8, "quadrupole_splitting_mm_per_s": 0.7, "Vzz_1e21_V_per_m2": -7.98, "asymmetry": 0.59, "Vzz_axis": "at right angles to c"}}, "mean_isomer_shift_mm_per_s": 2.03}, "ground_state": {"method": "r²SCAN", "program": "dft", "energy_above_hull_meV_per_atom": 41, "magnetic_order": "none"}, "notes_on_the_results": {"notes": ["By Löwdin's projections, Sn1's valence shell holds 1.38 s and 2.66 p electrons, of which the p orbital along the axis of Vzz holds 1.03 electrons, and the two across it 0.82 each on average; Sn2's valence shell holds 1.39 s and 2.67 p electrons, of which the p orbital along the axis of Vzz holds 1.04 electrons, and the two across it 0.82 each on average; Sn3's valence shell holds 1.30 s and 3.05 p electrons, of which the p orbital along the axis of Vzz holds 1.17 electrons, and the two across it 0.94 each on average. These counts move charge from anions to cations, so they compare only between sites with like neighbours, and to about 0.03 electron. In our tests such counts followed large changes of a gradient, but not always those of about 10%. In a few test crystals an s electron was worth about +3.6 mm/s of shift, and a p electron −0.4."]}, "run_times": {"this_property": ["r²SCAN single point with electric field gradients (10 atoms, 1,440 k-points): 23 s on 16 vCPUs (AMD EPYC).", "r²SCAN single point with electric field gradients (10 atoms, 648 k-points): 57 s on 4 vCPUs (Intel Xeon).", "r²SCAN single point (10 atoms, 300 k-points): 49 s on 4 vCPUs (Intel Xeon).", "Together these used 13 vCPU-minutes."]}}